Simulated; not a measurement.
{"formula": "RbGdAgTe3", "space_group": "Cmcm", "property": "electric field gradients and quadrupole couplings", "method": {"name": "r²SCAN+rVV10", "program": "dft", "known_error": "In our tests on 74 crystals, none a known magnet or with a U, 83 quadrupole couplings lay typically 10% from the measured ones, but small ones can be far off, and in four salts with nearly degenerate d orbitals Fe's Mössbauer splittings were mostly 1.6 to 3 times too large."}, "notes": ["The gradients are for atoms at rest. Vzz is the tensor's principal value of largest size. A coupling is the size of eQVzz/h, for the isotope's tabulated quadrupole moment Q (Stone, IAEA, INDC(NDS)-0833, 2021). A site's number counts its element's sites in the structure's order.", "Spin–orbit coupling is left out, which can move the gradients at and beside Gd and Te. In our tests it moved some heavy elements' by next to nothing, and Bi's in Bi₂Se₃ by over half.", "The gradient at Gd is less sure than the known error says: in our tests on three metals, Gd's was 0.4 to 1.6 times the measured one.", "The gradients are those of the magnetic state, whose order, uneven filling of the orbitals or slight distortion can give a site a gradient or an asymmetry that the structure's symmetry forbids. Where it makes a site's atoms differ, the largest is given. An NQR line leaves out the hyperfine field of that order, which would split it."], "caution": "Some of these results are doubtful; see the notes after them.", "values": {"sites": {"Rb": {"Vzz_1e21_V_per_m2": 0.85, "asymmetry": 0.94, "Vzz_axis": "along a", "isotope": "87Rb", "quadrupole_coupling_size_MHz": 2.74, "highest_NQR_line_MHz": 1.56}, "Ag": {"Vzz_1e21_V_per_m2": -2.33, "asymmetry": 0.56}, "Gd": {"Vzz_1e21_V_per_m2": -5.35, "asymmetry": 0.9, "isotope": "155Gd", "quadrupole_coupling_size_MHz": 164, "highest_NQR_line_MHz": 92.6}, "Te1": {"Vzz_1e21_V_per_m2": 23.2, "asymmetry": 0.26}, "Te2": {"Vzz_1e21_V_per_m2": 17.8, "asymmetry": 0.76}}}, "structure": {"cell": {"a": 4.323, "b": 16.517, "c": 11.37}, "sites": [["Rb", "4c", 0, 0.2475, 0.25], ["Ag", "4c", 0, 0.5337, 0.25], ["Gd", "4a", 0, 0, 0], ["Te", "4c", 0, 0.9253, 0.25], ["Te", "8f", 0, 0.3701, 0.5513]], "relaxed_in": "r²SCAN+rVV10", "starting_structure": "a calculated one from the Open Quantum Materials Database"}, "ground_state": {"method": "r²SCAN+rVV10", "program": "dft", "energy_above_hull_meV_per_atom": 63, "magnetic_order": "ferromagnetic", "kind_of_order_is_decided_in_this_method": false}, "notes_on_the_results": {"notes": ["At Ag, Gd, Te1 and Te2, a coarser mesh of k-points may change the gradient by up to a quarter, or by 0.04 × 10²¹ V/m² where it is small.", "Where the asymmetry is near 1, Vzz's sign and axis say little.", "The remaining notes are on the crystal's structure and ground state.", "The magnetic order is undecided, since the lowest states are too close to rank with confidence.", "r²SCAN+rVV10 can choose the wrong magnetic order in a metal."]}, "run_times": {"this_property": ["r²SCAN+rVV10 single point with electric field gradients, 2 runs (12 atoms, spin-polarised): 2.9 min (270 k-points) and 3.0 min (450 k-points) on 16 vCPUs (Intel Xeon)."]}}